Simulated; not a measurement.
{"formula": "In5GaBi", "space_group": "P4/mmm", "property": "orbital make-up of the electronic states", "method": {"name": "r²SCAN, with Löwdin's projections of the states", "program": "our DFT code", "known_error": "In our tests on 61 crystals, our DFT code and VASP agreed within 0.05 eV on a centre and 1 point on a share nine times in ten, but another choice of orbitals often changes a share by 10 to 60% of itself, and typically moves a centre by 0.1 eV, or by 0.3 for an early metal's d and 0.7 for a metal's p."}, "notes": ["Our DFT code projects the states on free atoms' orbitals, made orthogonal by Löwdin's method, and our own script averages over energy, so counts and shares are approximate.", "A shell's centre is the mean energy of the middle 80% of its filled states, over all its element's atoms, and its marks are the means around their 10% and 90% points. Its count includes its share of the bonds, so a formally empty shell has one too.", "Energies are from the Fermi level, and states are counted down to −17 eV. A shell may have gaps between its marks, so its centre is a mean and needn't be a level. Weight in a distant band can pull a mark far out, and the centre too.", "Densities of states are of both spins, and are converged to about 5%, except beside narrow peaks and in dips. Those at the Fermi level are averaged over about 0.1 eV, so beside a steep edge they take in its tail.", "The rest of the states lies in shells that aren't named, such as most elements' outer s, or in no orbital, as between the atoms.", "These states are calculated without spin–orbit coupling, which would split Bi 6p and In 5p."], "values": {"filled_shells": {"In 5s": {"electrons_per_atom": 1.3, "centre_eV": -4.66, "lower_mark_eV": -8.1, "upper_mark_eV": -1.0}, "In 5p": {"electrons_per_atom": 1.7, "centre_eV": -3.57, "lower_mark_eV": null, "upper_mark_eV": -0.6}, "Ga 4s": {"electrons_per_atom": 1.2, "centre_eV": -5.98, "lower_mark_eV": -9.1, "upper_mark_eV": -1.6}, "Ga 4p": {"electrons_per_atom": 2.1, "centre_eV": -3.66, "lower_mark_eV": -7.4, "upper_mark_eV": -0.6}, "Bi 6s": {"electrons_per_atom": 1.8, "centre_eV": -10.69, "lower_mark_eV": -11.9, "upper_mark_eV": -4.4}, "Bi 6p": {"electrons_per_atom": 3.0, "centre_eV": -2.89, "lower_mark_eV": -6.6, "upper_mark_eV": -0.6}}, "states_at_the_fermi_level_per_eV_per_atom": 0.49, "mean_states_per_eV_per_atom_in_ranges_from_the_fermi_level": {"−1.5 to 0 eV": 0.45, "−0.3 to 0 eV": 0.45, "0 to 0.3 eV": 0.49, "0 to 1.5 eV": 0.49}, "shares_at_the_fermi_level_percent": {"In 5p": 45, "In 5s": 21, "Bi 6p": 17, "Ga 4p": 11, "Ga 4s": 2, "Bi 6s": 1, "the rest": 3}, "states_at_the_fermi_level_per_eV_per_atom_of_its_element": {"In 5s": 0.14, "In 5p": 0.31, "Ga 4s": 0.078, "Ga 4p": 0.37, "Bi 6s": 0.044, "Bi 6p": 0.6}}, "structure": {"cell": {"a": 4.557, "c": 9.088}, "sites": [["In", "1a", 0, 0, 0], ["In", "4i", 0, 0.5, 0.2957], ["Ga", "1d", 0.5, 0.5, 0.5], ["Bi", "1c", 0.5, 0.5, 0]], "relaxed_in": "r²SCAN", "starting_structure": "a calculated one from the Alexandria database"}, "ground_state": {"method": "r²SCAN", "program": "our DFT code", "energy_above_hull_meV_per_atom": 100, "magnetic_order": "none"}, "notes_on_the_results": {"notes": ["Part of In 5p lies far down, among the s bands, which pull its lower mark down to −9.1 eV, so that isn't given as a value.", "Within 1.5 eV of the Fermi level the density of states, per eV and atom and averaged over about 0.1 eV, is highest (0.54) at +0.50 eV. Within 1.5 eV of the Fermi level it is lowest (0.40) at −0.85 eV."]}, "run_times": {"this_property": ["Our DFT code, r²SCAN single point with density of states (7 atoms, 256 k-points, 1,800-point k-mesh for the density of states): 17 s on 16 vCPUs (AMD EPYC)."]}}